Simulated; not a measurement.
{"formula": "CaAgP", "space_group": "P2_1/m", "property": "refractive index and optical absorption", "method": {"name": "r²SCAN by independent particles, moved to HSE06's gap, without excitons, local fields, phonons or spin–orbit coupling", "program": "dft", "known_error": "In our tests on 54 crystals with direct gaps over 1.2 eV, it missed the refractive index measured below the gap by 3% on average, while Abbe numbers were about a quarter too high, and absorption near the edge was often only half the measured."}, "notes": ["The onsets share the error of HSE06's gap. In our tests on 80 compounds of Cu or Ag, HSE06 missed the measured gap by 0.35 eV on average, and was usually too narrow."], "caution": "Some of these results are doubtful; see the notes after them.", "structure": {"cell": {"a": 7.084, "b": 4.185, "c": 12.104, "beta": 90.23}, "sites": [["Ca", "2e", 0.0321, 0.25, 0.1222], ["Ca", "2e", 0.1591, 0.25, 0.4183], ["Ca", "2e", 0.5336, 0.25, 0.2084], ["Ag", "2e", 0.1351, 0.25, 0.7071], ["Ag", "2e", 0.5041, 0.25, 0.5882], ["Ag", "2e", 0.6412, 0.25, 0.9583], ["P", "2e", 0.253, 0.25, 0.919], ["P", "2e", 0.7509, 0.25, 0.4134], ["P", "2e", 0.7593, 0.25, 0.7497]], "relaxed_in": "r²SCAN", "starting_structure": "a calculated one from the Alexandria database"}, "values": {"refractive_index_at_long_wavelengths": 3.39, "electronic_permittivity": 11.5, "refractive_index_at_589_nm": 3.88, "refractive_index_at_589_nm_by_polarisation": {"along b": 3.36, "at 23° from a": 4.02, "at 23° from c": 4.2}, "birefringence_at_long_wavelengths": 0.116, "birefringence_at_589_nm": 0.845, "abbe_number": null, "onset_of_direct_absorption_at_1_per_μm_eV": 1.01, "onset_above_band_gap_eV": 0.43, "onset_of_direct_absorption_at_10_per_μm_eV": 1.87, "direct_absorption_at_589_nm_per_μm": 11, "efficiency_of_an_ideal_solar_cell_0.5_μm_thick_by_direct_absorption_percent": 14.9}, "ground_state": {"method": "r²SCAN", "program": "dft", "energy_above_hull_meV_per_atom": 7, "magnetic_order": "none"}, "notes_on_the_results": {"notes": ["Every transition is moved up by 0.31 eV, which makes the least direct gap 0.58 eV, as in HSE06. That is also its band gap.", "The transition across r²SCAN's least direct gap, at Γ, is allowed: its Kane energy 2|p|²/m is 1.40 eV, as a mean over polarisations.", "Direct absorption that is under 1 per μm, but can still matter in a thick piece, begins at the least direct gap of 0.58 eV.", "Some polarisation reaches 1 per μm at 0.60 eV, and at 1.45 eV all of them do, a spread of 0.85 eV. The first polarisation lies along b and the last at 31° from a, 90° apart.", "Up to 8 eV, the mean ε₂, smoothed by 0.1 eV, has a peak of 17 at 3.4 eV.", "Light of 589 nm lies above the direct gap, so the index there is the real part of a complex one, which we haven't tested and which can change fast with the wavelength. The mean index rises by 0.3828 from 656 to 486 nm, for an Abbe number of 7.5, which doesn't count, since the crystal absorbs at or near those wavelengths.", "Sunlight (AM1.5G) offers 63.0 mA/cm² above the band gap of 0.58 eV, of which a film 500 nm thick on a mirror, with no reflection at its front, absorbs 52.0. With only the radiative loss of a perfect absorber with that gap, a film's efficiency would be 14.9%. That is as uncertain as the absorption near the edge.", "The shift exceeds the gap that it corrects, so the strength of the absorption near the edge is uncertain.", "The remaining notes are on the crystal's structure and ground state.", "The crystal lies 7 meV per atom above another structure of this formula, a measured one (COD 7209300) in space group P-62m.", "In r²SCAN, a gap as narrow as this crystal's is often half the real one, or less."]}, "run_times": {"this_property": ["HSE06 single point with band energies, 2 runs (18 atoms, 48 k-points): 32 s (bands at 1 k-point) and 36 s (bands at 5 k-points) on 32 vCPUs (AMD EPYC).", "r²SCAN single point with independent-particle optics (18 atoms, 100 k-points, 50-point k-mesh for the optics, 202 bands, k·p interpolation between the k-points): 36 s on 16 vCPUs (AMD EPYC).", "r²SCAN single point with independent-particle optics (18 atoms, 100 k-points, 1 k-point for the optics, 52 empty bands): 19 s on 16 vCPUs (AMD EPYC).", "Together these used 51 vCPU-minutes."]}}